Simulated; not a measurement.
{"formula": "Sr4N2BrCl", "space_group": "P2/m", "property": "effective masses", "method": {"name": "r²SCAN without spin–orbit coupling or phonons, as the bare bands' conductivity masses, averaged over each edge's carriers at 300 K", "program": "The DFT code and BoltzTraP2 26.3.1", "known_error": "We have no test on bands as narrow as its holes', whose masses depend strongly on the functional, and whose real carriers often hop as small polarons, while in our tests the electrons' masses of 12 semiconductors were 8% off HSE06's."}, "notes": ["A carrier's mass is the harmonic mean over directions.", "The distance to the next band is the least at one k-point, among the states within 0.1 eV of the edge.", "Coordinates of k are in the reciprocal axes of the conventional cell.", "The remaining notes are on the crystal's structure and ground state.", "The gap in r²SCAN is typically 20 to 30% too narrow, by our tests."], "values": {"electron_mass_mₑ": 0.58, "electron_masses_by_direction_mₑ": {"at 10° from [10−1]": 0.54, "along b": 0.6, "at 3° from [101]": 0.62}, "electron_density_of_states_mass_mₑ": 0.91, "effective_density_of_conduction_states_at_300_K_per_cm3": 2.2e+19, "conduction_bottom_at": "zone-boundary point k = (0.5, 0.5, −0.5)", "distance_to_the_next_conduction_band_eV": 0.03, "hole_mass_mₑ": 15, "hole_masses_by_direction_mₑ": {"along b": 11, "along a": 12, "normal to the ab plane": 41}, "hole_density_of_states_mass_mₑ": 22, "effective_density_of_valence_states_at_300_K_per_cm3": 2.6e+21, "valence_top_at": "zone-boundary point k = (0.5, 0.5, −0.5)", "distance_to_the_next_valence_band_eV": 0.0}, "structure": {"cell": {"a": 6.772, "b": 3.912, "c": 7.537, "beta": 107.48}, "sites": [["Sr", "2m", 0.2733, 0, 0.8153], ["Sr", "2n", 0.231, 0.5, 0.187], ["N", "1a", 0, 0, 0], ["N", "1e", 0.5, 0.5, 0], ["Br", "1f", 0, 0.5, 0.5], ["Cl", "1g", 0.5, 0, 0.5]], "relaxed_in": "r²SCAN", "starting_structure": "a calculated one from the Materials Project"}, "ground_state": {"method": "r²SCAN", "program": "dft", "energy_above_hull_meV_per_atom": 4, "magnetic_order": "none"}, "run_times": {"this_property": ["r²SCAN single point with band energies (8 atoms, 50 k-points, bands at 80 k-points): 13 s on 4 vCPUs (Intel Xeon).", "r²SCAN single point with band energies, 4 runs (8 atoms, 50 k-points): from 8 s (bands at 259 k-points) to 11 s (bands at 320 k-points) on 16 vCPUs (Intel Xeon), summing to 39 s.", "BoltzTraP2, band interpolation and Boltzmann transport (8 atoms, 7 bands, 595 irreducible k-points): 8 s on 4 vCPUs (AMD EPYC).", "Together these used 12 vCPU-minutes."]}}